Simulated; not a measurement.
{"formula": "BaRh3Si2", "space_group": "Imma", "property": "optical response and colour of a metal", "method": {"name": "r²SCAN", "program": "dft", "known_error": "In our tests on 21 metals, its reflectance near 633 nm missed the measured one by 4 percentage points in the median, but by 19 to 28 in copper, TiN and AuAl₂, and in an earlier test by 38 in VN."}, "notes": ["The spectrum is that of independent particles, without local fields or spin–orbit coupling. The free electrons' damping isn't calculated, but taken as 0.1 eV. The transitions between bands are smeared by 0.1 eV, and their lifetimes, which would smooth peaks and dips, are left out.", "A reflectance is a flat surface's at normal incidence, and the colour is that of its mirror reflection in daylight. They and ε are means over polarisations. The film is free-standing and has that mean ε, and the sunlight is AM1.5G. The sphere is far smaller than the wavelength, and a value for a range is a mean over photon energy.", "The lowest plasmon is taken as the first energy at which ε₁ rises through zero with an ε₂ under 2, or under 5 if that zero is sharp. The strongest peak of energy loss can lie far higher. Over 8 eV ε₁ often grazes zero, so the plasmon can be many eV wide, and another zero could have counted. Its energy hasn't been tested against measurement."], "caution": "The crystal's structure or ground state is in some doubt; see the notes after the results.", "structure": {"cell": {"a": 7.026, "b": 10.118, "c": 5.785}, "sites": [["Ba", "4e", 0, 0.25, 0.7236], ["Rh", "4c", 0.25, 0.25, 0.25], ["Rh", "8f", 0.2814, 0, 0], ["Si", "8h", 0, 0.077, 0.2053]], "relaxed_in": "r²SCAN", "starting_structure": "a calculated one, made by putting other elements into a structure from the Materials Project or the Crystallography Open Database and relaxing it with the learned potential PET-OMat"}, "values": {"unscreened_plasma_energy_of_free_electrons_eV": 3.87, "least_unscreened_plasma_energy_over_polarisations_eV": 2.44, "polarisation_of_plasmon_and_onset": "along a", "lowest_plasmon_eV": 12.68, "interband_onset_eV": null, "reflectance_percent": {"450 nm": 47, "550 nm": 49, "633 nm": 49, "650 nm": 49}, "permittivity_at_633_nm": {"ε1": 3.5, "ε2": 17}, "interband_ε2": {"0.5 eV": 37, "0.75 eV": 13, "1 eV": 14, "1.25 eV": 17, "1.5 eV": 19, "2 eV": 17, "3 eV": 10, "5 eV": 6.9}, "colour_CIELAB": {"L*": 76, "a*": -1, "b*": 3, "C*": 3}, "sunlight_absorbed_by_an_opaque_piece_percent": 48, "daylight_through_a_10_nm_film_percent": 27, "width_of_hyperbolic_range_eV": 0.0, "absorption_of_a_small_sphere_in_water_um2_per_um3": {"400 to 700 nm": 18, "700 to 1350 nm": 6.2}, "mean_interband_ε2_from_800_to_2500_nm": 17}, "ground_state": {"method": "r²SCAN", "program": "dft", "energy_above_hull_meV_per_atom": 0, "magnetic_order": "none"}, "notes_on_the_results": {"notes": ["The free electrons' plasma energy is 3.87 eV (5.7 along a, 2.6 along b and 2.4 along c). The plasmon is given for light polarised along a, where the crystal conducts best. That polarisation's ε₁ first rises through zero at 1.38 eV, but with an ε₂ of 10 that is too damped to count as a plasmon. The lowest zero that is sharp, or has little loss, is the plasmon at 12.68 eV.", "Up to 8 eV, the mean ε₂ of the transitions between bands has a local peak of 20 at 1.6 eV. For light polarised along a, the ε₂ of the transitions between bands is already over 1 at 0.3 eV, the lowest energy that is looked at, so no onset is given. A clear window, in which it stays under 1 just above the plasmon, is looked for only where the plasmon lies under 5 eV.", "At 633 nm, depending on the polarisation, it reflects 46% along a, 49% along b and 50% along c, a contrast of 4 points.", "The absorption of a small sphere of it in water has no strong, clear peak between 0.5 and 5 eV, but rises to 47 μm² per μm³ by 5 eV. The sphere's plasmon needs ε₁ near −3.5 and a small ε₂.", "From 3.05 eV to 4.25 eV, ε₁ is negative for one polarisation and positive for another, and that is the widest of several such stretches. But to count as hyperbolic it has to be larger in size than ε₂ in both, and no such range is 0.05 eV wide. Within that stretch it comes nearest at 3.72 eV, where ε is −2.3 + 8.5i along a, 3.0 + 8.0i along b and 2.8 + 7.9i along c.", "The remaining notes are on the crystal's structure and ground state.", "Learned potentials relaxed some other structures of this formula and put them higher, and DFT didn't calculate them, so one may still be lower."]}, "run_times": {"this_property": ["r²SCAN single point with independent-particle optics (12 atoms, 360 k-points, 101 empty bands, k·p interpolation between the k-points): 34 min on 4 vCPUs (AMD EPYC)."]}}